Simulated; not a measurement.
{"material": "amorphous SiO₂/largely crystalline HfO₂ with an oxide layer of 75% Ti and 25% Lu", "family": "dipole layers between amorphous silica and largely crystalline hafnia", "design": {"dopant": "Ti", "codopant": "Lu", "share": 25}, "added_cations_1e14_per_cm2": {"Lu": 1.81, "Ti": 5.44}, "method": "Learned potentials made this structure. NEP89 quenched the two films, and PET-MAD relaxed them, and then, with every mass set to 25 u, melted the middle of the stack at 5000 K, held it at 3200 K for 4.5 ps, cooled it to 1400 K in 9 ps and then to 100 K, and relaxed it. r²SCAN at 500 eV (PAW, Γ point, dipole correction) then relaxed it for up to 12 steps, towards 0.12 eV/Å. Atoms tagged 0 stayed where the potentials put them, and those tagged 2 moved as one body. The undoped stacks' and crystalline oxides' values were calculated beforehand in the DFT code, with the same PAW files. A threshold shift is the vacuum step of a blank, which is the same stack with a layer of HfO₂, less this stack's.", "check_against_measurements": "This method missed its check: for six elements, differences between mean shifts were 0.32 V off, where 0.25 was allowed and predicting no change gives 0.44. That supports a large change's direction, and not its size. The other quantities are unchecked. No measured shift was compared for Lu. Measured with Ti alone, in other stacks: about +0.25 V for 1 nm of its oxide (Maeng et al., Applied Physics Letters 96, 082905, 2010).", "limits": "There is no silicon channel, gate metal or fixed charge, and the layer was put at the interface by hand. The potentials have no explicit long-range electrostatics. PET-MAD's energies favour large dipoles more than r²SCAN's do, so it probably exaggerates differences between layers. The slab's free faces can set its gap. The melt's height is fixed by an assumed volume for each oxide, which the added thickness mostly repeats.", "note": "This is one small glass. Its step scatters from glass to glass by 0.6 to 1.2 V, depending on the layer, so only the mean of many is a prediction. A state's shares are as the DFT code divides it among the atoms, and another division would give other shares.", "zero_of_the_shifts": "The blank only adds HfO₂ to HfO₂, which should shift nothing, yet its vacuum step lies 0.26 ± 0.05 V from that of the stack with no layer, for an unknown cause. So the zero of these shifts is unsure by about that much, and those from the blank were mostly more negative than the measured ones. This layer's mean shift is negative from the blank and positive from the stack with no layer, so the calculation doesn't show which way it moves a threshold.", "threshold_shift_of_all_cells_V": {"mean": -0.099, "standard_error": 0.064, "cells": 126, "mean_from_the_stack_with_no_layer": 0.167}, "r2SCAN": {"vacuum_step_hafnia_less_silica_eV": -1.635, "slab_gap_eV": 3.445, "highest_filled_state_shares": {"O": 0.95, "Si": 0.0, "Hf": 0.04, "Ti": 0.0, "Lu": 0.01}, "lowest_empty_state_shares": {"O": 0.18, "Si": 0.0, "Hf": 0.02, "Ti": 0.79, "Lu": 0.0}, "threshold_shift_V": -0.009, "largest_force_left_eV_per_angstrom": 0.293, "dopants": {"Lu": {"effective_coordination_number": 5.51, "oxygen_bond_angstrom": 2.202, "share_of_its_oxygens_on_Si": 0.09, "share_of_its_oxygens_on_Hf": 0.82}, "Ti": {"effective_coordination_number": 4.33, "oxygen_bond_angstrom": 1.881, "share_of_its_oxygens_on_Si": 0.3, "share_of_its_oxygens_on_Hf": 0.55}}, "Si_O_Si_bridges": 45, "oxygens_on_one_Si": 7, "O_O_bonds": 0}, "structure_from_the_learned_potentials": {"cell_angstrom": [10.5, 10.5, 29.0], "elements": "O Si Si O O Si Si O O Si O O Si O O O O O Si O O O O O O O O O Si O O Si O O O Si Si O O O Si O O O Si O O Si O O Si Si Si O Si O O O O Si O O Si Si Si O Si Si O O O O O O Hf O Hf Hf O O O O Hf Hf O Hf O O O O O O Hf Hf O O Hf Hf O O Hf O O Hf Hf O O O O Hf Hf O O Hf O O Hf O O O O O Hf O O Hf O Hf O Hf O O O O Hf O O O Hf O O O O Hf O Ti O O O O O O Lu Ti O Ti O Ti Ti Ti O O Lu O O O O", "tags": "01110100000101101000111101010101000000001111011110100011100101011101100111221122212122111222121122112212222111121121112212121211122222121122112111111111111111111111111", "positions_angstrom": [[0.079, 10.281, 7.698], [8.177, 4.926, 13.496], [7.121, 5.786, 10.845], [0.883, 3.579, 9.835], [1.404, 2.57, 7.494], [6.633, 3.084, 9.213], [5.028, 10.358, 7.062], [2.867, 2.865, 5.384], [10.083, 4.404, 7.717], [9.795, 4.608, 6.106], [2.537, 8.238, 8.466], [7.451, 2.172, 10.317], [1.362, 2.436, 5.872], [8.932, 8.525, 11.627], [4.36, 0.362, 10.915], [9.0, 10.304, 5.539], [7.459, 7.096, 9.961], [5.268, 10.115, 8.641], [1.043, 3.939, 8.294], [8.203, 4.44, 5.755], [8.607, 9.166, 9.082], [6.644, 9.519, 10.823], [1.522, 4.596, 12.126], [0.635, 8.759, 10.17], [4.459, 1.349, 6.758], [0.408, 10.042, 12.341], [0.972, 0.906, 5.482], [4.49, 8.187, 10.36], [0.024, 10.211, 6.06], [1.441, 5.834, 14.493], [4.045, 9.175, 6.529], [4.438, 2.004, 10.918], [6.815, 3.069, 7.538], [0.403, 8.743, 5.539], [2.076, 5.134, 7.899], [9.358, 0.05, 8.75], [3.682, 5.298, 8.121], [0.218, 3.483, 5.345], [10.279, 6.094, 5.656], [7.656, 1.917, 5.419], [4.352, 6.65, 10.861], [0.634, 7.275, 12.374], [9.419, 5.054, 14.556], [2.932, 2.56, 11.062], [0.621, 7.326, 6.279], [3.992, 5.571, 9.688], [6.852, 5.262, 14.276], [5.152, 9.659, 10.181], [1.929, 8.777, 14.628], [2.228, 7.192, 6.068], [0.044, 8.613, 11.679], [4.264, 2.882, 6.23], [7.805, 0.562, 6.284], [8.265, 0.832, 7.829], [10.08, 0.832, 11.768], [5.096, 2.598, 9.549], [6.952, 4.596, 9.76], [6.435, 10.212, 6.28], [4.238, 3.925, 7.487], [1.603, 6.176, 11.665], [4.31, 6.599, 7.367], [1.302, 6.337, 10.07], [3.308, 7.849, 7.077], [1.471, 3.179, 11.272], [1.166, 7.669, 9.12], [9.834, 0.735, 10.145], [7.058, 3.302, 5.967], [7.895, 8.579, 10.388], [5.687, 6.099, 11.56], [5.545, 3.432, 5.35], [0.199, 7.421, 7.864], [8.232, 5.694, 12.025], [9.601, 7.274, 19.938], [3.287, 2.684, 13.913], [4.182, 3.77, 22.129], [0.3, 3.773, 23.603], [5.768, 8.983, 19.531], [0.497, 9.096, 16.023], [5.598, 5.525, 21.646], [3.068, 5.52, 21.841], [2.742, 0.269, 23.651], [9.582, 0.196, 19.971], [6.846, 2.019, 23.229], [0.426, 5.617, 19.484], [8.319, 5.52, 21.841], [6.847, 9.018, 23.229], [4.402, 3.775, 19.945], [6.888, 9.2, 14.653], [4.529, 5.422, 17.853], [7.991, 7.268, 23.653], [5.551, 3.773, 23.601], [5.595, 2.023, 21.644], [3.364, 3.672, 17.872], [1.597, 9.018, 23.231], [8.669, 0.783, 12.612], [10.091, 3.796, 19.963], [1.597, 5.519, 23.231], [4.183, 7.27, 22.13], [6.648, 1.492, 14.037], [6.954, 8.775, 17.714], [1.596, 2.019, 23.229], [0.301, 0.273, 23.602], [4.469, 0.492, 15.524], [9.434, 3.77, 22.129], [9.433, 7.272, 22.129], [0.3, 7.274, 23.605], [0.346, 2.024, 21.645], [9.557, 1.748, 17.925], [9.628, 8.979, 17.897], [8.328, 7.231, 18.224], [5.909, 5.442, 19.424], [3.069, 9.019, 21.841], [1.6, 7.453, 19.568], [8.416, 0.193, 17.954], [7.992, 0.269, 23.652], [1.974, 2.22, 18.425], [5.555, 9.441, 16.188], [9.937, 5.859, 17.67], [2.741, 7.267, 23.654], [3.068, 2.022, 21.84], [7.034, 5.873, 17.586], [8.318, 9.02, 21.841], [3.071, 0.421, 18.539], [2.743, 3.769, 23.655], [3.88, 5.621, 14.577], [9.432, 0.271, 22.128], [4.434, 0.218, 20.071], [5.803, 2.135, 19.6], [7.151, 0.522, 16.397], [4.182, 0.271, 22.128], [5.55, 0.274, 23.602], [0.348, 5.524, 21.647], [8.319, 2.021, 21.839], [5.55, 7.273, 23.604], [0.493, 9.101, 19.522], [0.347, 9.023, 21.645], [9.588, 10.397, 15.46], [1.73, 7.132, 16.584], [6.847, 5.519, 23.231], [5.597, 9.023, 21.646], [4.369, 9.267, 18.01], [7.002, 7.245, 19.765], [7.993, 3.769, 23.653], [0.267, 1.936, 19.477], [4.488, 1.901, 18.085], [7.268, 2.08, 12.216], [6.906, 0.391, 19.296], [0.46, 2.17, 12.024], [2.144, 5.054, 18.762], [3.137, 6.64, 11.947], [1.662, 0.225, 19.951], [5.384, 2.443, 12.16], [3.178, 7.121, 18.246], [10.478, 5.952, 15.751], [9.768, 7.546, 15.581], [4.851, 2.07, 14.678], [2.171, 3.96, 16.245], [2.669, 4.293, 14.583], [7.88, 0.166, 14.687], [2.74, 7.229, 15.045], [8.184, 3.405, 12.884], [1.62, 9.687, 17.645], [5.651, 5.535, 15.877], [4.888, 3.42, 15.909], [4.499, 7.312, 19.941], [4.464, 7.693, 15.886], [6.928, 3.721, 19.414]]}, "structure_after_r2SCAN": {"cell_angstrom": [10.5, 10.5, 29.0], "elements": "O Si Si O O Si Si O O Si O O Si O O O O O Si O O O O O O O O O Si O O Si O O O Si Si O O O Si O O O Si O O Si O O Si Si Si O Si O O O O Si O O Si Si Si O Si Si O O O O O O Hf O Hf Hf O O O O Hf Hf O Hf O O O O O O Hf Hf O O Hf Hf O O Hf O O Hf Hf O O O O Hf Hf O O Hf O O Hf O O O O O Hf O O Hf O Hf O Hf O O O O Hf O O O Hf O O O O Hf O Ti O O O O O O Lu Ti O Ti O Ti Ti Ti O O Lu O O O O", "tags": "01110100000101101000111101010101000000001111011110100011100101011101100111221122212122111222121122112212222111121121112212121211122222121122112111111111111111111111111", "positions_angstrom": [[0.079, 10.281, 7.698], [8.398, 5.055, 13.287], [7.117, 5.79, 10.706], [0.772, 3.604, 9.818], [1.404, 2.57, 7.494], [6.619, 3.106, 9.167], [5.028, 10.358, 7.062], [2.867, 2.865, 5.384], [10.083, 4.404, 7.717], [9.795, 4.608, 6.106], [2.537, 8.238, 8.466], [7.481, 2.31, 10.319], [1.362, 2.436, 5.872], [8.876, 8.579, 11.607], [4.373, 0.331, 10.94], [9.0, 10.304, 5.539], [7.418, 7.138, 9.883], [5.268, 10.115, 8.641], [1.043, 3.939, 8.294], [8.203, 4.44, 5.755], [8.596, 9.18, 9.066], [6.644, 9.56, 10.808], [1.834, 4.503, 11.979], [0.584, 8.784, 10.096], [4.459, 1.349, 6.758], [0.371, 10.069, 12.279], [0.972, 0.906, 5.482], [4.536, 8.176, 10.301], [0.024, 10.211, 6.06], [1.734, 5.928, 13.736], [4.045, 9.175, 6.529], [4.404, 1.959, 10.798], [6.815, 3.069, 7.538], [0.403, 8.743, 5.539], [2.076, 5.134, 7.899], [9.358, 0.05, 8.75], [3.682, 5.298, 8.121], [0.218, 3.483, 5.345], [10.279, 6.094, 5.656], [7.656, 1.917, 5.419], [4.372, 6.664, 10.84], [0.517, 7.32, 12.296], [9.842, 4.889, 14.024], [2.877, 2.425, 10.717], [0.621, 7.326, 6.279], [3.984, 5.563, 9.699], [7.415, 5.94, 14.141], [5.159, 9.652, 10.167], [2.235, 8.805, 14.091], [2.228, 7.192, 6.068], [-0.008, 8.646, 11.59], [4.264, 2.882, 6.23], [7.805, 0.562, 6.284], [8.265, 0.832, 7.829], [10.131, 0.896, 11.692], [5.134, 2.491, 9.461], [6.815, 4.66, 9.6], [6.435, 10.212, 6.28], [4.238, 3.925, 7.487], [1.637, 6.194, 11.866], [4.31, 6.599, 7.367], [1.38, 6.367, 10.184], [3.308, 7.849, 7.077], [1.522, 3.141, 11.144], [1.181, 7.624, 9.145], [9.853, 0.794, 10.096], [7.058, 3.302, 5.967], [7.863, 8.6, 10.354], [5.73, 6.106, 11.523], [5.545, 3.432, 5.35], [0.199, 7.421, 7.864], [8.371, 5.515, 11.699], [9.788, 7.166, 19.346], [3.082, 2.423, 13.542], [4.362, 3.69, 21.514], [0.48, 3.693, 22.988], [6.0, 8.892, 18.948], [0.734, 8.98, 15.444], [5.778, 5.445, 21.031], [3.248, 5.44, 21.226], [2.922, 0.189, 23.036], [9.771, 0.111, 19.338], [7.026, 1.939, 22.614], [0.624, 5.538, 18.91], [8.5, 5.44, 21.226], [7.027, 8.938, 22.614], [4.564, 3.69, 19.317], [7.061, 9.086, 14.158], [4.72, 5.35, 17.25], [8.172, 7.188, 23.038], [5.731, 3.693, 22.986], [5.775, 1.943, 21.028], [3.497, 3.628, 17.273], [1.777, 8.937, 22.615], [8.72, 0.973, 12.508], [10.286, 3.709, 19.345], [1.777, 5.439, 22.616], [4.364, 7.19, 21.515], [6.496, 1.172, 13.574], [7.18, 8.666, 17.121], [1.777, 1.939, 22.614], [0.481, 0.193, 22.987], [4.45, 0.354, 15.131], [9.614, 3.69, 21.514], [9.613, 7.191, 21.514], [0.48, 7.194, 22.99], [0.526, 1.944, 21.03], [9.764, 1.652, 17.291], [9.864, 8.837, 17.32], [8.524, 7.113, 17.641], [6.094, 5.344, 18.852], [3.249, 8.939, 21.226], [1.788, 7.377, 18.958], [8.664, 0.069, 17.33], [8.172, 0.188, 23.036], [2.139, 2.145, 17.73], [5.734, 9.385, 15.664], [10.179, 5.773, 17.09], [2.922, 7.187, 23.038], [3.248, 1.942, 21.225], [7.231, 5.722, 17.092], [8.499, 8.94, 21.226], [3.283, 0.358, 17.892], [2.923, 3.689, 23.039], [4.137, 5.511, 13.98], [9.612, 0.191, 21.513], [4.614, 0.17, 19.445], [5.987, 2.028, 18.987], [7.243, 0.476, 15.89], [4.362, 0.19, 21.513], [5.73, 0.194, 22.987], [0.528, 5.444, 21.031], [8.499, 1.941, 21.224], [5.73, 7.193, 22.989], [0.708, 9.026, 18.924], [0.527, 8.943, 21.03], [9.669, 10.242, 15.096], [2.011, 7.045, 15.907], [7.027, 5.439, 22.615], [5.777, 8.943, 21.031], [4.58, 9.156, 17.444], [7.205, 7.172, 19.196], [8.173, 3.689, 23.038], [0.453, 1.86, 18.842], [4.675, 1.871, 17.462], [7.198, 2.182, 12.171], [7.1, 0.29, 18.676], [0.523, 2.2, 11.987], [2.356, 4.996, 18.221], [3.18, 6.815, 11.956], [1.862, 0.18, 19.304], [5.237, 2.546, 12.073], [3.379, 7.063, 17.642], [10.861, 5.83, 15.255], [10.088, 7.391, 15.012], [4.722, 1.888, 14.153], [2.163, 4.211, 15.686], [2.875, 4.211, 14.047], [8.012, 0.054, 14.228], [3.074, 7.238, 14.36], [7.787, 3.528, 13.136], [1.853, 9.563, 17.045], [5.827, 5.529, 15.326], [4.759, 3.381, 15.241], [4.694, 7.224, 19.342], [4.739, 7.595, 15.296], [7.11, 3.621, 18.89]]}, "run_times": ["melt and quench of 2 cells with the learned potential PET-MAD, 64 runs (167 atoms): 2,076 to 5,847 s each on 4 vCPUs (AMD EPYC, Intel Xeon).", "r²SCAN relaxation, 128 runs (167 atoms): 122 to 1,165 s each on 16 vCPUs (AMD EPYC, Intel Xeon).", "HSE06 single point, 4 runs (167 atoms): 754 to 1,381 s each on 16 vCPUs (Intel Xeon)."]}